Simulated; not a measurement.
{"formula": "Rb2UCl6", "space_group": "P2_1/c", "property": "magnetic ground state among collinear orders", "method": {"name": "r²SCAN+U (U = 1 eV on uranium)", "program": "dft", "known_error": "On oxides and halides of Ce and uranium we have tested it on only two measured magnets, which are too few to give its error."}, "notes": ["The moments are spins alone, and a site's is that within a sphere whose radius is about 0.4 of its atom's shortest bond.", "The values with spin–orbit coupling rest on a further run, with no atom moved and the spins started along c. All the others leave it out. A small change in an actinide's spin doesn't show that the coupling matters little.", "The moments on uranium are the spins alone, without the orbital moment, which opposes the spin and is usually as large or larger. The real moments on uranium, and their order, may be quite different, or they may vanish.", "In our tests on UO₂, CeO₂ and CeF₃, the gap in r²SCAN+U was about 1 to 3 eV too narrow (against the measured gaps in Chen and Kaltsoyannis, J. Phys. Chem. C 126, 11426, 2022; Lukens et al., Chemical Science, 2023; and Itoh et al., Journal of Luminescence, 2009).", "With spin–orbit coupling a gap in r²SCAN+U is usually too narrow, so it needn't be nearer the real one than the gap without."], "caution": "Some of these results are doubtful; see the notes after them.", "values": {"magnetic_order": "ferromagnetic", "kind_of_order_is_decided_in_this_method": false, "net_moment_μB_per_formula_unit": 2.0, "magnetisation_T": 0.075, "site_moments_μB": {"U": 1.88}, "with_spin_orbit": {"sizes_of_spin_moments_μB": {"U": 1.77}, "net_spin_moment_μB_per_formula_unit": 1.9}, "without_it_on_the_same_k_points": {"sizes_of_spin_moments_μB": {"U": 1.88}, "net_spin_moment_μB_per_formula_unit": 2.0}, "list_of_orders": [{"order": "parallel spins", "energy_meV_per_magnetic_atom": 0}, {"order": "spins opposed in none of the U–U pairs at 7.27 Å and half at 7.43 Å", "energy_meV_per_magnetic_atom": 0.1}, {"order": "spins opposed in all of the U–U pairs at 7.27 Å and all at 7.43 Å", "energy_meV_per_magnetic_atom": 0.1}, {"order": "spins opposed in none of the U–U pairs at 7.27 Å and all at 7.43 Å", "energy_meV_per_magnetic_atom": 0.1}]}, "structure": {"cell": {"a": 7.266, "b": 8.372, "c": 12.274, "beta": 123.25}, "sites": [["Rb", "4e", 0.2778, 0.0839, 0.7403], ["U", "2a", 0, 0, 0], ["Cl", "4e", 0.1597, 0.0261, 0.2494], ["Cl", "4e", 0.2133, 0.7265, 0.0461], ["Cl", "4e", 0.3405, 0.1642, 0.0372]], "relaxed_in": "r²SCAN+U (U = 1 eV on uranium)", "starting_structure": "a calculated one from the Alexandria database"}, "ground_state": {"method": "r²SCAN+U", "program": "dft", "energy_above_hull_meV_per_atom": 0}, "notes_on_the_results": {"notes": ["By their coarse meshes of k-points, the list's energies can be several meV off.", "The magnetic order is undecided, since the lowest states are too close to rank with confidence. One of them has opposed spins and no net moment, and the values are for another. The spins lie 7.3 Å or more apart and hardly couple, so they would be paramagnetic at all but the lowest temperatures.", "This is the lowest state found from seven collinear starts. The list's distances and energies, per U, are from rougher runs with fewer k-points, on the structure relaxed from parallel spins. With the full k-points, and relaxed only where that promised a gain, the best other state (spins opposed in none of the pairs at 7.27 Å and all at 7.43 Å) lies within 0.1 meV per U of it. The list leaves out further states, from +0.1 up.", "The electrons with a U may settle in several states, and this is the lowest that a search found in this cell."]}}